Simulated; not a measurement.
{"formula": "ZrRuPtIn", "space_group": "F-43m", "property": "plasma frequency and Fermi velocity", "method": {"name": "r²SCAN", "program": "The DFT code and BoltzTraP2 26.3.1", "known_error": "In our tests on 28 metals, its plasma frequencies missed the measured ones by 13% in the median and were mostly too high, most of all in the magnets Fe and FeSn, at 1.7 and 2.6 times the measured."}, "notes": ["BoltzTraP2 interpolated the bands from 144 irreducible k-points. The sums over the Fermi surface are at 300 K, without spin–orbit coupling. The plasma frequency is Drude's, unscreened. All electrons are taken to have one mean free path λ, which isn't calculated. Correlations that make electrons heavier are left out.", "These are the figures of the magnetic order that is given, and can change much with that order.", "The remaining notes are on the crystal's structure and ground state.", "The magnetic orders were compared without spin–orbit coupling, which is strong on Ru, and can change which is lowest.", "r²SCAN can give a metal moments that are too large, or that the real one lacks, and can choose the wrong order."], "values": {"plasma_frequency_eV": 3.8, "rms_fermi_velocity_1e5_m_per_s": 5.03, "resistivity_times_mean_free_path_1e-16_ohm_m2": 17.8}, "structure": {"cell": {"a": 6.536}, "sites": [["Zr", "4a", 0, 0, 0], ["Ru", "4c", 0.25, 0.25, 0.25], ["Pt", "4d", 0.75, 0.75, 0.75], ["In", "4b", 0.5, 0.5, 0.5]], "relaxed_in": "r²SCAN", "starting_structure": "a calculated one from the Alexandria database"}, "ground_state": {"method": "r²SCAN", "program": "dft", "energy_above_hull_meV_per_atom": 74, "magnetic_order": "antiferromagnetic"}, "notes_on_the_results": {"notes": ["On their own k-mesh, these sums have 0.38 states per eV and atom at the Fermi level."]}, "run_times": {"this_property": ["r²SCAN single point with band energies, 3 runs (8 atoms, 1,728 k-points, spin-polarised): from 33 s (bands at 60 k-points) to 1.7 min (bands at 144 k-points) on 16 vCPUs (Intel Xeon), summing to 3.5 min.", "BoltzTraP2, band interpolation and Boltzmann transport, 2 runs (8 atoms, 10 bands): 5 s (60 irreducible k-points) and 5 s (144 irreducible k-points) on 4 vCPUs (AMD EPYC).", "Together these used 57 vCPU-minutes."]}}